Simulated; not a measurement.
{"formula": "InAl2SnS6", "space_group": "C2/c", "property": "relaxed structure and formation energy", "method": {"name": "r²SCAN", "program": "dft", "known_error": "On compounds other than oxides and halides in our tests, it missed measured formation enthalpies by 0.06 eV per atom and volumes by 1.6% on average. Its competing phases and elements may have used any of our builds. Put on one zero, their energies agreed within 0.13 meV per atom in nine of ten, but about one magnetic run in fifty ended in another state."}, "notes": ["A learned potential took the relaxation's first steps, and DFT finished it. No distortion of lower symmetry was looked for, except any that an order of spins or orbitals brings, so the crystal may be unstable against one.", "The values with spin–orbit coupling rest on a further run, with no atom moved. All the others leave it out.", "The hull is built from a list of measured and predicted phases of these elements, in the same method. Most of those were relaxed by a learned potential and then loosely by DFT, which in a few left the potential's cell as it was.", "A label such as S1 counts that element's sites, in the structure's order.", "Our list of phases has no other structure of this formula, so none was compared."], "caution": "Some of these results are doubtful; see the notes after them.", "structure": {"cell": {"a": 12.193, "b": 11.488, "c": 6.459, "beta": 102.06}, "sites": [["In", "4e", 0, 0.2204, 0.25], ["Al", "8f", 0.1887, 0.0876, 0.8016], ["Sn", "4e", 0, 0.6012, 0.25], ["S", "8f", 0.1206, 0.4055, 0.1427], ["S", "8f", 0.1301, 0.2489, 0.6152], ["S", "8f", 0.1344, 0.0748, 0.1143]], "relaxed_in": "r²SCAN", "before_relaxation": {"source": "a calculated one from the Alexandria database", "space_group": "C2/c", "cell": {"a": 12.283, "b": 11.604, "c": 6.503, "beta": 102.3}, "sites": [["In", "4e", 0, 0.2194, 0.25], ["Al", "8f", 0.1889, 0.0872, 0.7998], ["Sn", "4e", 0, 0.6019, 0.25], ["S", "8f", 0.1205, 0.4059, 0.1449], ["S", "8f", 0.1315, 0.2487, 0.6145], ["S", "8f", 0.1354, 0.0748, 0.1124]]}}, "values": {"formation_energy_eV_per_atom": -0.871, "energy_above_hull_meV_per_atom": 77, "cohesive_energy_eV_per_atom": 3.93, "band_gap_eV": 0.0, "states_at_fermi_level_per_eV_per_atom": 0.2, "unenhanced_sommerfeld_coefficient_mJ_per_K2_per_mol_of_atoms": 0.48, "density_g_per_cm3": 3.6, "volume_Å3_per_atom": 22.12, "magnetic_order": "none", "formation_energy_with_spin_orbit_eV_per_atom": -0.869, "band_gap_with_spin_orbit_eV": 0.0, "states_at_fermi_level_with_spin_orbit_per_eV_per_atom": 0.2, "dimensions_of_bonding": 3, "is_polar": false, "nearest_neighbours_Å": {"Al–S": 2.24, "In–S": 2.57, "Sn–S": 2.61}, "neighbours": {"In": "6 S (2 at 2.57, 2 at 2.62 and 2 at 2.75 Å) [InS₆ octahedron, angles 79 to 101°]", "Al": "4 S at 2.24 to 2.28 Å [AlS₄ tetrahedron, angles 105 to 114°]", "Sn": "6 S (2 at 2.61, 2 at 2.65 and 2 at 2.85 Å) [SnS₆ octahedron, angles 76 to 97°]", "S1": "1 Al at 2.28 Å, 2 Sn at 2.65 and 2.85 Å and 1 In at 2.75 Å", "S2": "1 Al at 2.24 Å, 1 In at 2.57 Å and 1 Sn at 2.61 Å", "S3": "2 Al at 2.25 and 2.26 Å (115° apart) and 1 In at 2.62 Å"}, "shortest_distances_of_other_pairs_Å": {"Al–Al": 3.81, "In–Sn": 3.82, "Sn–Sn": 3.98}, "lowest_mixture_of_other_formulas": [{"formula": "InAlS3", "space_group": "P6_1", "share_of_atoms": 0.5, "formation_energy_eV_per_atom": -1.016, "structure_is_from": "the Materials Project"}, {"formula": "Al4SnS7", "space_group": "Pc", "share_of_atoms": 0.2, "formation_energy_eV_per_atom": -1.135, "structure_is_by_analogy": true}, {"formula": "SnS2", "space_group": "P-3m1", "share_of_atoms": 0.15, "formation_energy_eV_per_atom": -0.492, "structure_is_from": "the Materials Project"}, {"formula": "Al2Sn2S5", "space_group": "Pna2_1", "share_of_atoms": 0.15, "formation_energy_eV_per_atom": -0.928, "structure_is_by_analogy": true}], "energy_above_that_mixture_meV_per_atom": 77}, "notes_on_the_results": {"notes": ["The states at the Fermi level are averaged over about 0.1 eV. Its bands overlap so little that this average may be what gives it most of them, so they and the Sommerfeld coefficient are only rough.", "Through its 6 S, In shares edges with 3 Sn, and corners with 8 Al. Through its 4 S, Al shares corners with 4 In, 2 Al (Al–S–Al 115°) and 3 Sn. Through its 6 S, Sn shares edges with 3 In and 2 Sn, and corners with 6 Al.", "The formation energy is relative to tetragonal In, fcc Al, grey Sn and orthorhombic S₈.", "No lower state came from starting with parallel or opposed spins.", "It has no gap, as the valence and conduction bands overlap, by at least 0.20 eV.", "With spin–orbit coupling it has no gap, as the valence and conduction bands overlap by at least 0.19 eV. Without it there is none, as they overlap by at least 0.20 eV. The two overlaps come from different k-points, so a change in them needn't all be the coupling's."]}, "run_times": {"relaxation_and_ground_state": ["The learned potential PET-MAD, first guess at the structure, which DFT may not use (20 atoms): 18 s on 4 vCPUs (AMD EPYC).", "r²SCAN single point (20 atoms, 24 k-points, spin-polarised): 20 s on 4 vCPUs (AMD EPYC).", "r²SCAN single point, 11 runs: from 8 s (20 atoms, 75 k-points, light settings) to 50 s (40 atoms, 54 k-points, spin-polarised, light settings) on 16 vCPUs, summing to 3.5 min.", "r²SCAN relaxation (20 atoms, 90 k-points, 6 steps): 16 s on 16 vCPUs (AMD EPYC).", "r²SCAN single point with band energies, 2 runs (20 atoms, 120 k-points): 16 s (bands at 38 k-points) and 33 s (bands at 180 k-points) on 16 vCPUs (AMD EPYC).", "r²SCAN single point with density of states (20 atoms, 54 k-points, 432-point k-mesh for the density of states): 19 s on 16 vCPUs (AMD EPYC).", "r²SCAN+SOC single point with density of states (20 atoms, 54 k-points, 432-point k-mesh for the density of states): 70 s on 16 vCPUs (AMD EPYC).", "r²SCAN+SOC single point with band energies (20 atoms, 54 k-points, bands at 11 k-points): 24 s on 16 vCPUs (AMD EPYC).", "Together these used 1.8 vCPU-hours."]}}